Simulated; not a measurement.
{"formula": "Mo3PdN", "space_group": "Pm-3m", "property": "optical response and colour of a metal", "method": {"name": "r²SCAN", "program": "dft", "known_error": "In our tests on 21 metals, its reflectance near 633 nm missed the measured one by 4 percentage points in the median, but by 19 to 28 in copper, TiN and AuAl₂, and in an earlier test by 38 in VN."}, "notes": ["The spectrum is that of independent particles, without local fields or spin–orbit coupling. The free electrons' damping isn't calculated, but taken as 0.1 eV. The transitions between bands are smeared by 0.1 eV, and their lifetimes, which would smooth peaks and dips, are left out.", "A reflectance is a flat surface's at normal incidence, and the colour is that of its mirror reflection in daylight. They and ε are means over polarisations. The film is free-standing and has that mean ε, and the sunlight is AM1.5G. The sphere is far smaller than the wavelength, and a value for a range is a mean over photon energy. The dip is the lowest clear local minimum from 390 to 750 nm, and its place is only rough.", "The lowest plasmon is taken as the first energy at which ε₁ rises through zero with an ε₂ under 2, or under 5 if that zero is sharp. The strongest peak of energy loss can lie far higher. Over 8 eV ε₁ often grazes zero, so the plasmon can be many eV wide, and another zero could have counted. Its energy hasn't been tested against measurement."], "values": {"unscreened_plasma_energy_of_free_electrons_eV": 5.73, "lowest_plasmon_eV": 11.79, "interband_onset_eV": null, "reflectance_percent": {"450 nm": 65, "550 nm": 60, "633 nm": 56, "650 nm": 57}, "permittivity_at_633_nm": {"ε1": -0.63, "ε2": 23}, "dip_in_reflectance": {"wavelength_nm": 620, "reflectance_percent": 56}, "interband_ε2": {"0.5 eV": 74, "0.75 eV": 66, "1 eV": 47, "1.25 eV": 39, "1.5 eV": 26, "2 eV": 23, "3 eV": 15, "5 eV": 9.5}, "plasmonic_quality_−ε1/ε2_at_633_nm": 0.03, "colour_CIELAB": {"L*": 82, "a*": -2, "b*": -4, "C*": 4}, "sunlight_absorbed_by_an_opaque_piece_percent": 33, "daylight_through_a_10_nm_film_percent": 15, "absorption_of_a_small_sphere_in_water_um2_per_um3": {"400 to 700 nm": 12, "700 to 1350 nm": 4.0}, "mean_interband_ε2_from_800_to_2500_nm": 49}, "structure": {"cell": {"a": 4.082}, "sites": [["Mo", "3c", 0, 0.5, 0.5], ["Pd", "1a", 0, 0, 0], ["N", "1b", 0.5, 0.5, 0.5]], "relaxed_in": "r²SCAN", "starting_structure": "a calculated one from the Open Quantum Materials Database"}, "ground_state": {"method": "r²SCAN", "program": "dft", "energy_above_hull_meV_per_atom": 113, "magnetic_order": "none"}, "notes_on_the_results": {"notes": ["The mean ε₁ first rises through zero at 1.99 eV, but with an ε₂ of 24 that is too damped to count as a plasmon. The lowest zero that is sharp, or has little loss, is the plasmon at 11.79 eV.", "Up to 8 eV, the mean ε₂ of the transitions between bands has a local peak of 29 at 2.3 eV. It is already over 1 at 0.3 eV, the lowest energy that is looked at, so no onset is given. A clear window, in which it stays under 1 just above the plasmon, is looked for only where the plasmon lies under 5 eV.", "The absorption of a small sphere of it in water has no strong, clear peak between 0.5 and 5 eV, but rises to 55 μm² per μm³ by 5 eV. The sphere's plasmon needs ε₁ near −3.5 and a small ε₂."]}, "run_times": {"this_property": ["r²SCAN single point with independent-particle optics (5 atoms, 864 k-points, 76 bands, k·p interpolation between the k-points): 47 s on 4 vCPUs (Intel Xeon)."]}}